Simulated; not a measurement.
{"material": "Na(110) on TiSi-ended Ti₅Si₃(0001) (Mn₅Si₃ structure)", "family": "metal films on silicides and a germanide", "design": {"metal": "Na(110)", "substrate": "Ti5Si3(0001):TiSi"}, "interface": "Na(110) on TiSi-ended Ti₅Si₃(0001) (Mn₅Si₃ structure)", "metal_structure": "bcc", "model": "A clean film on a clean face, at 0 K. It is strained to a common cell with at least six of its atoms to a layer, and never to a smaller one or a multiple of that, even where the two lattices match, so it usually meets the face at many different sites. The work of adhesion is the work to part them, or twice the metal's surface energy if that is less. The contact angle follows from it by the Young–Dupré equation.", "method": "r²SCAN+rVV10 with PAW at 450 eV, in the DFT code. The learned potential PET-MAD searched for the face's reconstruction and the film's placing, and DFT relaxed the lowest that it found, with the ceramic's lower half held and the film's outer layers rigid. There is no dipole correction. Each material's crystal and surface energy, and an insulator's band edges, were calculated once beforehand, and aren't among this design's timed runs.", "check_against_measurements": {"summary": "No measurement of wetting was found for these crystals, so the values are unchecked. On insulating oxides and halides, the same method's changes were 0.73 J/m² off, against 0.84 for predicting none.", "properties": {}}, "warnings": ["This face's ending names its highest atoms, or an ionic crystal's highest cation, which needn't make up its whole outer plane."], "caution": "Some of these results are doubtful; see the notes after them.", "work_of_adhesion_J_per_m2": 0.53, "work_to_part_J_per_m2": 1.18, "work_to_part_before_sides_relax_J_per_m2": 1.27, "work_to_part_by_PET_MAD_J_per_m2": 1.05, "given_back_as_sides_relax_J_per_m2": {"film": 0.07, "ceramic": 0.02}, "contact_angle_degrees": 0, "metal_surface_energy_J_per_m2": 0.26, "ceramic_surface_energy_mean_of_both_faces_J_per_m2": 2.35, "first_layer_above_highest_ceramic_atom_angstrom": 2.42, "first_layer_to_nearest_ceramic_atom": {"Na–Ti": {"least_angstrom": 3.07, "mean_angstrom": 3.27, "film_atoms": 12, "film_atoms_near_the_least": 11, "near_means_within_angstrom": 0.35}, "Na–Si": {"least_angstrom": 2.95, "mean_angstrom": 3.08, "film_atoms": 12, "film_atoms_near_the_least": 11, "near_means_within_angstrom": 0.35}}, "in_the_top_angstrom_of_a_cell_of_the_bare_face": "3 Si and 3 Ti", "area_angstrom2": 143.5, "film_principal_strains": [0.0194, -0.0636], "angle_as_laid_between_film_shortest_in_plane_bond_and_face_shortest_repeat_degrees": 0.0, "k_mesh": [4, 2, 1], "crystals": ["Ti₅Si₃ is indexed in P63/mcm, with a = 7.432 Å, c = 5.100 Å, as DFT relaxed it. It started from the Crystallography Open Database's entry 1541130, which PET-MAD relaxed first."], "structure_relaxed_by_PET_MAD": {"cell_angstrom": [[-3.716, -6.436, 0.0], [14.864, -12.872, 0.0], [0.0, 0.0, 31.684]], "elements": ["Ti", "Ti", "Ti", "Ti", "Ti", "Ti", "Ti", "Ti", "Ti", "Si", "Si", "Si", "Si", "Si", "Si", "Si", "Si", "Si", "Ti", "Ti", "Ti", "Ti", "Ti", "Ti", "Ti", "Ti", "Ti", "Ti", "Ti", "Ti", "Ti", "Ti", "Ti", "Si", "Si", "Si", "Si", "Si", "Si", "Si", "Si", "Si", "Ti", "Ti", "Ti", "Ti", "Ti", "Ti", "Ti", "Ti", "Ti", "Ti", "Ti", "Ti", "Ti", "Ti", "Ti", "Si", "Si", "Si", "Si", "Si", "Si", "Si", "Si", "Si", "Ti", "Ti", "Ti", "Ti", "Ti", "Ti", "Ti", "Ti", "Ti", "Ti", "Ti", "Ti", "Ti", "Ti", "Ti", "Si", "Si", "Si", "Si", "Si", "Si", "Si", "Si", "Si", "Ti", "Ti", "Ti", "Ti", "Ti", "Ti", "Na", "Na", "Na", "Na", "Na", "Na", "Na", "Na", "Na", "Na", "Na", "Na", "Na", "Na", "Na", "Na", "Na", "Na", "Na", "Na", "Na", "Na", "Na", "Na", "Na", "Na", "Na", "Na", "Na", "Na", "Na", "Na", "Na", "Na", "Na", "Na", "Na", "Na", "Na", "Na", "Na", "Na", "Na", "Na", "Na", "Na", "Na", "Na"], "positions_angstrom": [[9.222, -12.868, 14.26], [-1.954, -6.464, 14.288], [5.474, -6.435, 14.24], [10.252, -17.758, 14.225], [2.825, -4.89, 14.243], [6.534, -11.357, 14.28], [-0.887, -1.555, 14.295], [2.833, -7.996, 14.294], [6.539, -14.424, 14.29], [11.958, -12.865, 14.45], [0.808, -6.451, 14.46], [4.489, -12.874, 14.435], [8.899, -15.396, 14.475], [1.46, -2.556, 14.44], [5.179, -8.977, 14.452], [-2.263, -3.922, 14.422], [1.458, -10.354, 14.399], [8.891, -10.346, 14.422], [11.143, -15.014, 13.322], [-0.007, -8.58, 13.313], [7.424, -8.586, 13.34], [11.16, -10.724, 13.315], [0.0, -4.31, 13.33], [3.72, -10.731, 13.309], [13.011, -12.875, 11.878], [1.859, -6.439, 11.884], [5.582, -12.876, 11.879], [8.354, -14.478, 11.889], [0.92, -1.603, 11.884], [4.641, -8.043, 11.881], [-2.792, -4.837, 11.866], [4.641, -4.838, 11.858], [8.357, -11.278, 11.87], [10.362, -12.874, 11.885], [-0.792, -6.441, 11.898], [6.648, -6.442, 11.888], [9.682, -16.769, 11.871], [2.245, -3.898, 11.883], [5.967, -10.338, 11.898], [-1.466, -2.544, 11.909], [2.249, -8.978, 11.903], [9.677, -8.98, 11.908], [11.142, -10.725, 10.605], [-0.006, -4.293, 10.61], [3.715, -10.726, 10.606], [11.152, -15.017, 10.606], [0.0, -8.581, 10.606], [7.432, -8.585, 10.609], [9.289, -12.872, 9.332], [-1.859, -6.436, 9.332], [5.573, -6.436, 9.332], [10.219, -17.7, 9.332], [2.787, -4.828, 9.332], [6.503, -11.264, 9.332], [-0.929, -1.608, 9.332], [2.787, -8.044, 9.332], [6.503, -14.481, 9.332], [11.949, -12.872, 9.332], [0.801, -6.436, 9.332], [4.517, -12.872, 9.332], [8.889, -15.396, 9.332], [1.457, -2.524, 9.332], [5.173, -8.96, 9.332], [-2.259, -3.912, 9.332], [1.457, -10.348, 9.332], [8.889, -10.348, 9.332], [11.148, -15.017, 8.001], [-0.0, -8.581, 8.001], [7.432, -8.581, 8.001], [11.148, -10.727, 8.001], [0.001, -4.291, 8.001], [3.716, -10.727, 8.001], [12.989, -12.872, 6.938], [1.842, -6.436, 6.938], [5.557, -12.872, 6.938], [8.369, -14.496, 6.937], [0.937, -1.623, 6.937], [4.653, -8.059, 6.937], [-2.778, -4.812, 6.937], [4.653, -4.812, 6.937], [8.369, -11.248, 6.937], [10.355, -12.872, 6.653], [-0.793, -6.436, 6.653], [6.639, -6.436, 6.653], [9.686, -16.777, 6.653], [2.255, -3.905, 6.653], [5.971, -10.341, 6.653], [-1.462, -2.532, 6.656], [2.254, -8.968, 6.656], [9.686, -8.968, 6.656], [11.147, -10.726, 5.5], [-0.001, -4.29, 5.5], [3.715, -10.726, 5.5], [11.148, -15.017, 5.5], [0.0, -8.581, 5.5], [7.432, -8.581, 5.5], [0.726, -1.944, 17.318], [-0.537, -4.892, 16.738], [2.696, -6.014, 17.135], [5.589, -7.496, 17.15], [0.203, -8.748, 16.572], [3.583, -10.56, 16.579], [7.489, -10.313, 17.147], [11.056, -10.735, 16.56], [5.333, -13.52, 17.229], [8.564, -13.728, 17.213], [11.557, -14.966, 16.608], [10.628, -18.375, 17.149], [0.108, -0.356, 20.421], [-1.761, -3.551, 20.041], [1.68, -4.085, 20.193], [5.054, -4.762, 19.927], [-0.195, -7.247, 20.018], [3.188, -8.059, 20.116], [6.698, -8.405, 20.341], [10.048, -9.061, 20.103], [4.778, -11.564, 20.162], [8.146, -12.198, 20.331], [11.536, -12.802, 19.938], [9.687, -16.013, 20.081], [0.848, -2.289, 23.208], [-1.009, -5.507, 23.208], [2.397, -6.043, 23.208], [5.803, -6.579, 23.208], [0.539, -9.261, 23.208], [3.945, -9.797, 23.208], [7.351, -10.334, 23.208], [10.758, -10.87, 23.208], [5.493, -13.552, 23.208], [8.9, -14.088, 23.208], [12.306, -14.624, 23.208], [10.448, -17.843, 23.208], [0.074, -0.411, 26.184], [-1.784, -3.63, 26.184], [1.623, -4.166, 26.184], [5.029, -4.702, 26.184], [-0.235, -7.384, 26.184], [3.171, -7.92, 26.184], [6.577, -8.456, 26.184], [9.983, -8.993, 26.184], [4.719, -11.675, 26.184], [8.126, -12.211, 26.184], [11.532, -12.747, 26.184], [9.674, -15.965, 26.184]]}, "structure_relaxed_by_DFT": {"cell_angstrom": [[-3.716, -6.436, 0.0], [14.864, -12.872, 0.0], [0.0, 0.0, 31.684]], "elements": ["Ti", "Ti", "Ti", "Ti", "Ti", "Ti", "Ti", "Ti", "Ti", "Si", "Si", "Si", "Si", "Si", "Si", "Si", "Si", "Si", "Ti", "Ti", "Ti", "Ti", "Ti", "Ti", "Ti", "Ti", "Ti", "Ti", "Ti", "Ti", "Ti", "Ti", "Ti", "Si", "Si", "Si", "Si", "Si", "Si", "Si", "Si", "Si", "Ti", "Ti", "Ti", "Ti", "Ti", "Ti", "Ti", "Ti", "Ti", "Ti", "Ti", "Ti", "Ti", "Ti", "Ti", "Si", "Si", "Si", "Si", "Si", "Si", "Si", "Si", "Si", "Ti", "Ti", "Ti", "Ti", "Ti", "Ti", "Ti", "Ti", "Ti", "Ti", "Ti", "Ti", "Ti", "Ti", "Ti", "Si", "Si", "Si", "Si", "Si", "Si", "Si", "Si", "Si", "Ti", "Ti", "Ti", "Ti", "Ti", "Ti", "Na", "Na", "Na", "Na", "Na", "Na", "Na", "Na", "Na", "Na", "Na", "Na", "Na", "Na", "Na", "Na", "Na", "Na", "Na", "Na", "Na", "Na", "Na", "Na", "Na", "Na", "Na", "Na", "Na", "Na", "Na", "Na", "Na", "Na", "Na", "Na", "Na", "Na", "Na", "Na", "Na", "Na", "Na", "Na", "Na", "Na", "Na", "Na"], "positions_angstrom": [[9.278, -12.863, 14.239], [-1.913, -6.459, 14.245], [5.514, -6.438, 14.214], [10.227, -17.712, 14.177], [2.8, -4.851, 14.213], [6.515, -11.328, 14.231], [-0.908, -1.592, 14.26], [2.812, -8.032, 14.257], [6.507, -14.461, 14.261], [11.972, -12.863, 14.455], [0.82, -6.452, 14.487], [4.494, -12.878, 14.436], [8.889, -15.377, 14.508], [1.453, -2.545, 14.465], [5.172, -8.975, 14.464], [-2.275, -3.927, 14.434], [1.452, -10.356, 14.382], [8.891, -10.355, 14.423], [11.136, -15.012, 13.296], [-0.015, -8.569, 13.289], [7.416, -8.592, 13.318], [11.171, -10.716, 13.288], [0.001, -4.314, 13.306], [3.726, -10.732, 13.279], [13.021, -12.873, 11.849], [1.863, -6.442, 11.858], [5.583, -12.875, 11.847], [8.355, -14.472, 11.865], [0.921, -1.605, 11.857], [4.635, -8.043, 11.85], [-2.795, -4.837, 11.843], [4.634, -4.846, 11.83], [8.357, -11.277, 11.844], [10.374, -12.87, 11.869], [-0.787, -6.438, 11.868], [6.654, -6.443, 11.866], [9.68, -16.76, 11.831], [2.242, -3.895, 11.859], [5.966, -10.334, 11.866], [-1.47, -2.549, 11.888], [2.24, -8.989, 11.886], [9.675, -8.982, 11.886], [11.141, -10.724, 10.591], [-0.005, -4.292, 10.597], [3.714, -10.727, 10.592], [11.154, -15.012, 10.593], [0.001, -8.581, 10.593], [7.433, -8.585, 10.598], [9.289, -12.872, 9.332], [-1.859, -6.436, 9.332], [5.573, -6.436, 9.332], [10.219, -17.7, 9.332], [2.787, -4.828, 9.332], [6.503, -11.264, 9.332], [-0.929, -1.608, 9.332], [2.787, -8.044, 9.332], [6.503, -14.481, 9.332], [11.949, -12.872, 9.332], [0.801, -6.436, 9.332], [4.517, -12.872, 9.332], [8.889, -15.396, 9.332], [1.457, -2.524, 9.332], [5.173, -8.96, 9.332], [-2.259, -3.912, 9.332], [1.457, -10.348, 9.332], [8.889, -10.348, 9.332], [11.148, -15.017, 8.001], [-0.0, -8.581, 8.001], [7.432, -8.581, 8.001], [11.148, -10.727, 8.001], [0.001, -4.291, 8.001], [3.716, -10.727, 8.001], [12.989, -12.872, 6.938], [1.842, -6.436, 6.938], [5.557, -12.872, 6.938], [8.369, -14.496, 6.937], [0.937, -1.623, 6.937], [4.653, -8.059, 6.937], [-2.778, -4.812, 6.937], [4.653, -4.812, 6.937], [8.369, -11.248, 6.937], [10.355, -12.872, 6.653], [-0.793, -6.436, 6.653], [6.639, -6.436, 6.653], [9.686, -16.777, 6.653], [2.255, -3.905, 6.653], [5.971, -10.341, 6.653], [-1.462, -2.532, 6.656], [2.254, -8.968, 6.656], [9.686, -8.968, 6.656], [11.147, -10.726, 5.5], [-0.001, -4.29, 5.5], [3.715, -10.726, 5.5], [11.148, -15.017, 5.5], [0.0, -8.581, 5.5], [7.432, -8.581, 5.5], [0.849, -1.842, 17.308], [-0.421, -4.71, 16.628], [2.666, -6.046, 17.139], [5.433, -7.721, 17.158], [0.245, -8.752, 16.549], [3.525, -10.641, 16.531], [7.627, -10.416, 17.152], [11.086, -10.787, 16.541], [5.217, -13.474, 17.229], [8.43, -13.905, 17.204], [11.507, -14.944, 16.579], [10.679, -18.344, 17.149], [0.089, -0.362, 20.392], [-1.74, -3.565, 19.917], [1.722, -4.039, 20.129], [5.07, -4.79, 19.809], [-0.203, -7.187, 19.914], [3.153, -8.056, 20.11], [6.728, -8.338, 20.274], [10.044, -9.081, 20.023], [4.82, -11.471, 20.09], [8.148, -12.223, 20.271], [11.528, -12.808, 19.818], [9.698, -16.035, 20.05], [0.848, -2.284, 23.147], [-1.009, -5.502, 23.147], [2.397, -6.039, 23.147], [5.803, -6.575, 23.147], [0.539, -9.257, 23.147], [3.945, -9.793, 23.147], [7.351, -10.329, 23.147], [10.758, -10.866, 23.147], [5.493, -13.547, 23.147], [8.9, -14.084, 23.147], [12.306, -14.62, 23.147], [10.448, -17.838, 23.147], [0.074, -0.407, 26.123], [-1.784, -3.625, 26.123], [1.623, -4.161, 26.123], [5.029, -4.698, 26.123], [-0.235, -7.38, 26.123], [3.171, -7.916, 26.123], [6.577, -8.452, 26.123], [9.983, -8.988, 26.123], [4.719, -11.67, 26.123], [8.126, -12.206, 26.123], [11.532, -12.743, 26.123], [9.674, -15.961, 26.123]]}, "work_of_adhesion_is_capped": "The calculated work to part is larger than the metal's own work of cohesion, so the work of adhesion is the latter. The work to part is the interface's, and a margin of under about 0.1 J/m² doesn't settle which would break first.", "notes_on_the_results": {"warnings": ["The first layer's atoms have moved sideways against one another by 0.7 Å in rms, so that layer has turned or rearranged under the rest of the film, and the results are for that structure. In PET-MAD this placing takes 1.05 J/m² to part, against a median of 1.05 for all 16."]}, "run_times": ["search of a film's placings with PET-MAD (144 atoms): 90 s on 16 vCPUs (AMD EPYC).", "r²SCAN+rVV10 relaxation of a slab, 5 runs (48 to 144 atoms): 44 to 603 s each on 16 vCPUs (AMD EPYC, Intel Xeon)."]}